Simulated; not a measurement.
{"material": "amorphous SiTiO₄ on GaN", "family": "amorphous insulators on GaN and silicon carbide", "design": {"channel": "GaN", "host": "Si", "guest": "Ti", "share": 0.5, "nitrogen": 0}, "what": "one periodic stack of amorphous SiTiO₄ and GaN(0001), with two interfaces", "formula": "Ga120Ti19H18N120O85Si19", "method": "Quenched from the melt with the learned potential PET-MAD, and partly relaxed in r²SCAN with the channel's inner planes held. The barriers use this stack's line-up, HSE06 edges for the channel, and dielectric-dependent PBE0 edges for the vibrating glass. The channel is two mirrored halves, whose backs are capped with hydrogen and face each other across a gap.", "check_against_measurements": {"summary": "Barriers for holes were compared with 18 photoemission values from three groups, mostly of simple oxides on GaN. A change of insulator within one group's values was 0.63 eV off, against 1.03 eV for predicting no change, but among the metal oxides alone it was hardly better than predicting no change. Barriers for electrons failed the same check (1.6 eV off, no better than no change), and oxynitrides, the interface's own dipole and the other properties are unchecked.", "properties": {"barrier for holes": {"bar": "missed, with an error in a change of 0.63 eV, where 0.5 was allowed and predicting no change gives 1.03", "least_change_taken_as_resolved": "0.65 eV"}}, "failed": {"barrier for electrons": "an error in a change of 1.63 eV, against a bar of 0.50 and 1.60 for predicting no change"}}, "known_limit": "Against 12 measured cases on GaN and SiC, ten of this method's conduction edges were within about 0.8 eV, as often high as low. MgO's was about 3 eV too low, and that of an oxide of Al and Ti 1.5 eV too high. So a change in the barrier for electrons between insulators was no better than predicting none.", "caveats": ["By our own rule, a cell is partly crystallised if its cations' strongest Bragg peak is over half a perfect crystal's. Glassy ones have 0.15 to 0.4 of it, and some lie between.", "The hybrid's gaps of these glasses can miss those of real films by about 2 eV either way. Silica's is 9.9 eV against a measured 8.9 (Afanas'ev and Stesmans, 2000), and MgO's barriers on GaN are 2.3 eV for holes and 0.1 for electrons, against a measured 1.2 and 2.8 (Supardan and colleagues, 2019)."], "against_photoemission": "This very pair wasn't compared. In the check's SiO₂ on GaN, the barrier for holes is within 0.1 eV of the median of 2 series of measurements (whose values span 1.2 eV). In the check's TiO₂ on GaN, the insulator's conduction edge over the channel's valence edge is 0.53 eV above one group's measured value, and the barrier for holes is 0.34 eV above one group's measured value. This design may miss by another amount.", "quench_ps": 14.1, "partly_crystallised": false, "strongest_bragg_peak_of_the_cations": 0.255, "barriers_ev": {"electrons": 1.944, "holes": 1.481}, "r2scan_gap_at_one_k_point_ev": 2.136, "largest_force_left_ev_angstrom": 0.077, "structure_from_learned_potential": {"lattice_angstrom": [[9.567, 5.524, 0.0], [-9.567, 5.524, 0.0], [0.0, 0.0, 47.463]], "sites_fractional": [["Ga", 0.9949, 0.5001, 0.5907], ["Ga", 0.1654, 0.8331, 0.5843], ["Ga", 0.9986, 0.9965, 0.5904], ["Ga", 0.1663, 0.3382, 0.5892], ["Ga", 0.3359, 0.6686, 0.5903], ["Ga", 0.3276, 0.17, 0.5928], ["Ga", 0.4997, 0.5005, 0.593], ["Ga", 0.6686, 0.8349, 0.5927], ["Ga", 0.5027, 0.9994, 0.5908], ["Ga", 0.6644, 0.334, 0.5904], ["Ga", 0.8288, 0.6636, 0.5905], ["Ga", 0.8369, 0.1676, 0.5894], ["N", 0.1658, 0.6662, 0.5772], ["N", 0.3341, 0.0029, 0.579], ["N", 0.1618, 0.1677, 0.5773], ["N", 0.3345, 0.5011, 0.5774], ["N", 0.5024, 0.8334, 0.5773], ["N", 0.4947, 0.3314, 0.5782], ["N", 0.6635, 0.6668, 0.5778], ["N", 0.8346, 0.0001, 0.5772], ["N", 0.6685, 0.1675, 0.5776], ["N", 0.831, 0.5006, 0.5768], ["N", 0.9978, 0.8302, 0.5763], ["N", 0.9981, 0.3361, 0.5766], ["Ga", 0.1666, 0.6649, 0.5356], ["Ga", 0.3354, 0.0025, 0.5362], ["Ga", 0.1661, 0.1668, 0.5364], ["Ga", 0.3344, 0.5001, 0.5364], ["Ga", 0.5011, 0.8332, 0.5365], ["Ga", 0.4991, 0.3337, 0.537], ["Ga", 0.6654, 0.6666, 0.5369], ["Ga", 0.833, 0.9994, 0.5363], ["Ga", 0.6674, 0.1674, 0.5364], ["Ga", 0.833, 0.5002, 0.5362], ["Ga", 0.998, 0.8326, 0.5352], ["Ga", 0.9996, 0.3335, 0.5359], ["N", 0.0, 0.5, 0.5229], ["N", 0.1667, 0.8333, 0.5229], ["N", 0.0, 0.0, 0.5229], ["N", 0.1667, 0.3333, 0.5229], ["N", 0.3333, 0.6667, 0.5229], ["N", 0.3333, 0.1667, 0.5229], ["N", 0.5, 0.5, 0.5229], ["N", 0.6667, 0.8333, 0.5229], ["N", 0.5, 0.0, 0.5229], ["N", 0.6667, 0.3333, 0.5229], ["N", 0.8333, 0.6667, 0.5229], ["N", 0.8333, 0.1667, 0.5229], ["Ga", 0.0, 0.5, 0.4817], ["Ga", 0.1667, 0.8333, 0.4817], ["Ga", 0.0, 0.0, 0.4817], ["Ga", 0.1667, 0.3333, 0.4817], ["Ga", 0.3333, 0.6667, 0.4817], ["Ga", 0.3333, 0.1667, 0.4817], ["Ga", 0.5, 0.5, 0.4817], ["Ga", 0.6667, 0.8333, 0.4817], ["Ga", 0.5, 0.0, 0.4817], ["Ga", 0.6667, 0.3333, 0.4817], ["Ga", 0.8333, 0.6667, 0.4817], ["Ga", 0.8333, 0.1667, 0.4817], ["N", 0.1667, 0.6667, 0.4682], ["N", 0.3333, 1.0, 0.4682], ["N", 0.1667, 0.1667, 0.4682], ["N", 0.3333, 0.5, 0.4682], ["N", 0.5, 0.8333, 0.4682], ["N", 0.5, 0.3333, 0.4682], ["N", 0.6667, 0.6667, 0.4682], ["N", 0.8333, 1.0, 0.4682], ["N", 0.6667, 0.1667, 0.4682], ["N", 0.8333, 0.5, 0.4682], ["N", 0.0, 0.8333, 0.4682], ["N", 1.0, 0.3333, 0.4682], ["Ga", 0.1667, 0.6667, 0.427], ["Ga", 0.3333, 1.0, 0.427], ["Ga", 0.1667, 0.1667, 0.427], ["Ga", 0.3333, 0.5, 0.427], ["Ga", 0.5, 0.8333, 0.427], ["Ga", 0.5, 0.3333, 0.427], ["Ga", 0.6667, 0.6667, 0.427], ["Ga", 0.8333, 1.0, 0.427], ["Ga", 0.6667, 0.1667, 0.427], ["Ga", 0.8333, 0.5, 0.427], ["Ga", 0.0, 0.8333, 0.427], ["Ga", 1.0, 0.3333, 0.427], ["N", 0.0, 0.5, 0.4135], ["N", 0.1667, 0.8333, 0.4135], ["N", 0.0, 0.0, 0.4135], ["N", 0.1667, 0.3333, 0.4135], ["N", 0.3333, 0.6667, 0.4135], ["N", 0.3333, 0.1667, 0.4135], ["N", 0.5, 0.5, 0.4135], ["N", 0.6667, 0.8333, 0.4135], ["N", 0.5, 0.0, 0.4135], ["N", 0.6667, 0.3333, 0.4135], ["N", 0.8333, 0.6667, 0.4135], ["N", 0.8333, 0.1667, 0.4135], ["Ga", 0.0, 0.5, 0.3723], ["Ga", 0.1667, 0.8333, 0.3723], ["Ga", 0.0, 0.0, 0.3723], ["Ga", 0.1667, 0.3333, 0.3723], ["Ga", 0.3333, 0.6667, 0.3723], ["Ga", 0.3333, 0.1667, 0.3723], ["Ga", 0.5, 0.5, 0.3723], ["Ga", 0.6667, 0.8333, 0.3723], ["Ga", 0.5, 0.0, 0.3723], ["Ga", 0.6667, 0.3333, 0.3723], ["Ga", 0.8333, 0.6667, 0.3723], ["Ga", 0.8333, 0.1667, 0.3723], ["N", 0.1667, 0.6667, 0.3588], ["N", 0.3333, 1.0, 0.3588], ["N", 0.1667, 0.1667, 0.3588], ["N", 0.3333, 0.5, 0.3588], ["N", 0.5, 0.8333, 0.3588], ["N", 0.5, 0.3333, 0.3588], ["N", 0.6667, 0.6667, 0.3588], ["N", 0.8333, 1.0, 0.3588], ["N", 0.6667, 0.1667, 0.3588], ["N", 0.8333, 0.5, 0.3588], ["N", 0.0, 0.8333, 0.3588], ["N", 1.0, 0.3333, 0.3588], ["H", 0.3333, 1.0, 0.3373], ["H", 0.1667, 0.1667, 0.3373], ["H", 0.3333, 0.5, 0.3373], ["H", 0.5, 0.8333, 0.3373], ["H", 0.6667, 0.6667, 0.3373], ["H", 0.6667, 0.1667, 0.3373], ["H", 0.8333, 0.5, 0.3373], ["H", 0.0, 0.8333, 0.3373], ["H", 1.0, 0.3333, 0.3373], ["Ga", 0.0007, 0.5051, 0.9989], ["Ga", 0.1618, 0.8268, 0.9993], ["Ga", 0.9972, 0.9964, 0.001], ["Ga", 0.1664, 0.3319, 0.0009], ["Ga", 0.335, 0.6633, 0.0029], ["Ga", 0.3332, 0.1634, 0.0002], ["Ga", 0.4999, 0.4968, 0.9994], ["Ga", 0.669, 0.8346, 0.0017], ["Ga", 0.5027, 0.0005, 0.9996], ["Ga", 0.6678, 0.3399, 0.9993], ["Ga", 0.8468, 0.6695, 0.0002], ["Ga", 0.8346, 0.1693, 0.9995], ["N", 0.17, 0.6651, 0.0143], ["N", 0.3354, 0.9983, 0.013], ["N", 0.1644, 0.1642, 0.0132], ["N", 0.335, 0.4975, 0.0145], ["N", 0.5025, 0.8336, 0.0136], ["N", 0.4994, 0.3316, 0.0138], ["N", 0.6702, 0.6664, 0.0121], ["N", 0.8324, 0.0018, 0.014], ["N", 0.6662, 0.1698, 0.0121], ["N", 0.8335, 0.4976, 0.0145], ["N", 0.0046, 0.8392, 0.0158], ["N", 1.0, 0.3339, 0.013], ["Ga", 0.166, 0.6664, 0.0548], ["Ga", 0.3333, 0.9995, 0.0542], ["Ga", 0.1664, 0.166, 0.0545], ["Ga", 0.3337, 0.4992, 0.0552], ["Ga", 0.5004, 0.8339, 0.0551], ["Ga", 0.5002, 0.333, 0.0545], ["Ga", 0.6674, 0.6661, 0.0542], ["Ga", 0.8339, 0.0008, 0.055], ["Ga", 0.6667, 0.1677, 0.054], ["Ga", 0.8336, 0.4995, 0.0548], ["Ga", 0.0009, 0.8339, 0.0555], ["Ga", 0.9999, 0.3338, 0.0542], ["N", 0.0, 0.5, 0.0682], ["N", 0.1667, 0.8333, 0.0682], ["N", 0.0, 0.0, 0.0682], ["N", 0.1667, 0.3333, 0.0682], ["N", 0.3333, 0.6667, 0.0682], ["N", 0.3333, 0.1667, 0.0682], ["N", 0.5, 0.5, 0.0682], ["N", 0.6667, 0.8333, 0.0682], ["N", 0.5, 0.0, 0.0682], ["N", 0.6667, 0.3333, 0.0682], ["N", 0.8333, 0.6667, 0.0682], ["N", 0.8333, 0.1667, 0.0682], ["Ga", 0.0, 0.5, 0.1094], ["Ga", 0.1667, 0.8333, 0.1094], ["Ga", 0.0, 0.0, 0.1094], ["Ga", 0.1667, 0.3333, 0.1094], ["Ga", 0.3333, 0.6667, 0.1094], ["Ga", 0.3333, 0.1667, 0.1094], ["Ga", 0.5, 0.5, 0.1094], ["Ga", 0.6667, 0.8333, 0.1094], ["Ga", 0.5, 0.0, 0.1094], ["Ga", 0.6667, 0.3333, 0.1094], ["Ga", 0.8333, 0.6667, 0.1094], ["Ga", 0.8333, 0.1667, 0.1094], ["N", 0.1667, 0.6667, 0.1229], ["N", 0.3333, 1.0, 0.1229], ["N", 0.1667, 0.1667, 0.1229], ["N", 0.3333, 0.5, 0.1229], ["N", 0.5, 0.8333, 0.1229], ["N", 0.5, 0.3333, 0.1229], ["N", 0.6667, 0.6667, 0.1229], ["N", 0.8333, 1.0, 0.1229], ["N", 0.6667, 0.1667, 0.1229], ["N", 0.8333, 0.5, 0.1229], ["N", 0.0, 0.8333, 0.1229], ["N", 1.0, 0.3333, 0.1229], ["Ga", 0.1667, 0.6667, 0.1642], ["Ga", 0.3333, 1.0, 0.1642], ["Ga", 0.1667, 0.1667, 0.1642], ["Ga", 0.3333, 0.5, 0.1642], ["Ga", 0.5, 0.8333, 0.1642], ["Ga", 0.5, 0.3333, 0.1642], ["Ga", 0.6667, 0.6667, 0.1642], ["Ga", 0.8333, 1.0, 0.1642], ["Ga", 0.6667, 0.1667, 0.1642], ["Ga", 0.8333, 0.5, 0.1642], ["Ga", 0.0, 0.8333, 0.1642], ["Ga", 1.0, 0.3333, 0.1642], ["N", 0.0, 0.5, 0.1776], ["N", 0.1667, 0.8333, 0.1776], ["N", 0.0, 0.0, 0.1776], ["N", 0.1667, 0.3333, 0.1776], ["N", 0.3333, 0.6667, 0.1776], ["N", 0.3333, 0.1667, 0.1776], ["N", 0.5, 0.5, 0.1776], ["N", 0.6667, 0.8333, 0.1776], ["N", 0.5, 0.0, 0.1776], ["N", 0.6667, 0.3333, 0.1776], ["N", 0.8333, 0.6667, 0.1776], ["N", 0.8333, 0.1667, 0.1776], ["Ga", 0.0, 0.5, 0.2189], ["Ga", 0.1667, 0.8333, 0.2189], ["Ga", 0.0, 0.0, 0.2189], ["Ga", 0.1667, 0.3333, 0.2189], ["Ga", 0.3333, 0.6667, 0.2189], ["Ga", 0.3333, 0.1667, 0.2189], ["Ga", 0.5, 0.5, 0.2189], ["Ga", 0.6667, 0.8333, 0.2189], ["Ga", 0.5, 0.0, 0.2189], ["Ga", 0.6667, 0.3333, 0.2189], ["Ga", 0.8333, 0.6667, 0.2189], ["Ga", 0.8333, 0.1667, 0.2189], ["N", 0.1667, 0.6667, 0.2324], ["N", 0.3333, 1.0, 0.2324], ["N", 0.1667, 0.1667, 0.2324], ["N", 0.3333, 0.5, 0.2324], ["N", 0.5, 0.8333, 0.2324], ["N", 0.5, 0.3333, 0.2324], ["N", 0.6667, 0.6667, 0.2324], ["N", 0.8333, 1.0, 0.2324], ["N", 0.6667, 0.1667, 0.2324], ["N", 0.8333, 0.5, 0.2324], ["N", 0.0, 0.8333, 0.2324], ["N", 1.0, 0.3333, 0.2324], ["H", 0.3333, 1.0, 0.2539], ["H", 0.1667, 0.1667, 0.2539], ["H", 0.3333, 0.5, 0.2539], ["H", 0.5, 0.8333, 0.2539], ["H", 0.6667, 0.6667, 0.2539], ["H", 0.6667, 0.1667, 0.2539], ["H", 0.8333, 0.5, 0.2539], ["H", 0.0, 0.8333, 0.2539], ["H", 1.0, 0.3333, 0.2539], ["Ti", 0.8034, 0.79, 0.6514], ["O", 0.6363, 0.0342, 0.7331], ["O", 0.0282, 0.4794, 0.9605], ["O", 0.5038, 0.5243, 0.7138], ["Ti", 0.2244, 0.5413, 0.6536], ["O", 0.8349, 0.6382, 0.7313], ["O", 0.2047, 0.0902, 0.7802], ["O", 0.8416, 0.8427, 0.9142], ["O", 0.0763, 0.0569, 0.892], ["O", 0.2779, 0.137, 0.8457], ["O", 0.0334, 0.162, 0.8413], ["Si", 0.1436, 0.0701, 0.6484], ["O", 0.9901, 0.9216, 0.8224], ["O", 0.0467, 0.3832, 0.816], ["Ti", 0.7118, 0.0084, 0.8721], ["O", 0.7736, 0.8969, 0.8581], ["Si", 0.67, 0.3402, 0.6612], ["O", 0.3282, 0.4967, 0.674], ["Si", 0.0133, 0.2497, 0.6481], ["O", 0.4102, 0.0545, 0.8773], ["O", 0.0127, 0.9607, 0.6281], ["O", 0.2521, 0.8972, 0.8132], ["O", 0.2646, 0.7827, 0.8601], ["Si", 0.2083, 0.7473, 0.8281], ["O", 0.7589, 0.7196, 0.8094], ["Si", 0.435, 0.1781, 0.8556], ["O", 0.6678, 0.1948, 0.6688], ["O", 0.8905, 0.1208, 0.7163], ["O", 0.7871, 0.373, 0.8179], ["O", 0.4686, 0.4679, 0.9613], ["Ti", 0.9634, 0.4817, 0.8057], ["O", 0.6683, 0.3453, 0.6276], ["Si", 0.3003, 0.4241, 0.8877], ["O", 0.9704, 0.528, 0.7684], ["O", 0.7572, 0.6627, 0.9565], ["Ti", 0.5652, 0.0219, 0.768], ["O", 0.274, 0.6721, 0.8085], ["O", 0.3266, 0.6679, 0.6284], ["O", 0.5354, 0.9137, 0.8604], ["Ti", 0.4487, 0.5211, 0.7505], ["O", 0.4045, 0.3517, 0.7651], ["O", 0.5492, 0.3623, 0.6746], ["O", 0.0768, 0.8407, 0.9206], ["Si", 0.727, 0.513, 0.9396], ["O", 0.2422, 0.3211, 0.807], ["O", 0.6739, 0.9599, 0.6816], ["Ti", 0.3531, 0.8141, 0.9434], ["O", 0.6238, 0.6458, 0.7574], ["O", 0.0965, 0.7874, 0.7133], ["O", 0.5319, 0.9914, 0.6282], ["Si", 0.0697, 0.9024, 0.6982], ["O", 0.685, 0.3912, 0.9619], ["Si", 0.5794, 0.4868, 0.8822], ["O", 0.3435, 0.6564, 0.9628], ["O", 0.0256, 0.817, 0.7705], ["Ti", 0.0417, 0.6801, 0.9387], ["O", 0.6617, 0.6646, 0.6761], ["Ti", 0.0018, 0.0968, 0.741], ["Ti", 0.6757, 0.0547, 0.6511], ["Si", 0.1359, 0.3204, 0.8303], ["O", 0.6143, 0.4731, 0.9147], ["O", 0.4838, 0.8405, 0.7764], ["O", 0.7078, 0.0219, 0.9118], ["O", 0.9977, 0.5073, 0.6286], ["Ti", 0.1844, 0.5043, 0.9439], ["O", 0.189, 0.6655, 0.925], ["Ti", 0.0052, 0.6803, 0.7453], ["O", 0.2267, 0.4023, 0.8575], ["O", 0.4182, 0.0494, 0.7649], ["O", 0.8247, 0.4641, 0.6729], ["O", 0.8737, 0.5595, 0.9235], ["Si", 0.8168, 0.8278, 0.9478], ["O", 0.3257, 0.5843, 0.7591], ["Si", 0.9971, 0.8937, 0.9008], ["O", 0.0716, 0.1572, 0.6622], ["Ti", 0.2407, 0.9445, 0.7776], ["O", 0.8142, 0.1433, 0.9612], ["O", 0.712, 0.6017, 0.8646], ["O", 0.7136, 0.868, 0.6305], ["O", 0.0808, 0.0127, 0.7222], ["O", 0.0406, 0.6428, 0.8267], ["Si", 0.2497, 0.2535, 0.7776], ["O", 0.7304, 0.8515, 0.7226], ["Si", 0.7297, 0.9925, 0.714], ["O", 0.9845, 0.8338, 0.8687], ["O", 0.2465, 0.8581, 0.9628], ["Si", 0.3236, 0.7109, 0.7755], ["O", 0.1791, 0.9912, 0.6727], ["O", 0.4164, 0.8687, 0.9083], ["O", 0.9541, 0.9366, 0.9641], ["Si", 0.9725, 0.4888, 0.6624], ["O", 0.123, 0.6069, 0.6743], ["Ti", 0.4986, 0.4971, 0.6691], ["O", 0.2248, 0.7676, 0.7613], ["O", 0.9921, 0.6828, 0.9753], ["Si", 0.6899, 0.2074, 0.8245], ["Si", 0.4006, 0.9036, 0.8764], ["O", 0.3103, 0.3032, 0.9058], ["O", 0.6855, 0.1246, 0.7959], ["Ti", 0.8159, 0.7659, 0.8463], ["Ti", 0.3327, 0.3158, 0.9446], ["O", 0.8634, 0.1636, 0.6302], ["O", 0.4965, 0.5044, 0.6312], ["O", 0.5303, 0.1724, 0.8302], ["O", 0.5365, 0.9734, 0.9594], ["O", 0.9195, 0.8404, 0.6824], ["O", 0.6907, 0.8625, 0.9572], ["O", 0.2115, 0.4644, 0.9086], ["O", 0.8919, 0.9914, 0.7701], ["O", 0.9934, 0.3505, 0.6697], ["O", 0.323, 0.1696, 0.9615], ["O", 0.1399, 0.2592, 0.7549], ["Ti", 0.6954, 0.6738, 0.7203], ["Ti", 0.0932, 0.046, 0.8533], ["O", 0.1416, 0.3616, 0.6276], ["O", 0.7555, 0.1637, 0.8511], ["O", 0.2817, 0.1619, 0.6298], ["O", 0.8257, 0.678, 0.6285], ["Ti", 0.9013, 0.8565, 0.7899], ["Si", 0.6909, 0.0125, 0.9456], ["O", 0.5193, 0.3344, 0.8678], ["O", 0.1875, 0.3439, 0.961], ["O", 0.4642, 0.5379, 0.8817]]}, "structure_after_r2scan": {"lattice_angstrom": [[9.567, 5.524, 0.0], [-9.567, 5.524, 0.0], [0.0, 0.0, 47.463]], "sites_fractional": [["Ga", 0.9965, 0.4996, 0.591], ["Ga", 0.1664, 0.8325, 0.5849], ["Ga", 0.001, 0.9964, 0.5905], ["Ga", 0.168, 0.3377, 0.5892], ["Ga", 0.338, 0.6685, 0.5907], ["Ga", 0.3297, 0.1697, 0.5929], ["Ga", 0.5017, 0.5006, 0.5932], ["Ga", 0.6707, 0.8342, 0.593], ["Ga", 0.5049, 0.9995, 0.5911], ["Ga", 0.6665, 0.3334, 0.5909], ["Ga", 0.8309, 0.6634, 0.5907], ["Ga", 0.8381, 0.1669, 0.5901], ["N", 0.1676, 0.6658, 0.5774], ["N", 0.3357, 0.0024, 0.5791], ["N", 0.1641, 0.1676, 0.5773], ["N", 0.3363, 0.5009, 0.5775], ["N", 0.5044, 0.8335, 0.5776], ["N", 0.4975, 0.3315, 0.5785], ["N", 0.6657, 0.6667, 0.5779], ["N", 0.8365, 0.0001, 0.5775], ["N", 0.6706, 0.1672, 0.5776], ["N", 0.8325, 0.4998, 0.577], ["N", 0.9992, 0.83, 0.5763], ["N", 0.9994, 0.3354, 0.5769], ["Ga", 0.1668, 0.665, 0.5359], ["Ga", 0.3356, 0.0024, 0.5364], ["Ga", 0.1663, 0.1668, 0.5365], ["Ga", 0.3347, 0.5002, 0.5366], ["Ga", 0.5015, 0.8333, 0.5367], ["Ga", 0.4996, 0.3338, 0.5373], ["Ga", 0.6658, 0.6667, 0.537], ["Ga", 0.8332, 0.9996, 0.5366], ["Ga", 0.6678, 0.1673, 0.5366], ["Ga", 0.8331, 0.5001, 0.5364], ["Ga", 0.9982, 0.8326, 0.5354], ["Ga", 0.9995, 0.3333, 0.5361], ["N", 0.0, 0.5, 0.5229], ["N", 0.1667, 0.8333, 0.5229], ["N", 0.0, 0.0, 0.5229], ["N", 0.1667, 0.3333, 0.5229], ["N", 0.3333, 0.6667, 0.5229], ["N", 0.3333, 0.1667, 0.5229], ["N", 0.5, 0.5, 0.5229], ["N", 0.6667, 0.8333, 0.5229], ["N", 0.5, 0.0, 0.5229], ["N", 0.6667, 0.3333, 0.5229], ["N", 0.8333, 0.6667, 0.5229], ["N", 0.8333, 0.1667, 0.5229], ["Ga", 0.0, 0.5, 0.4817], ["Ga", 0.1667, 0.8333, 0.4817], ["Ga", 0.0, 0.0, 0.4817], ["Ga", 0.1667, 0.3333, 0.4817], ["Ga", 0.3333, 0.6667, 0.4817], ["Ga", 0.3333, 0.1667, 0.4817], ["Ga", 0.5, 0.5, 0.4817], ["Ga", 0.6667, 0.8333, 0.4817], ["Ga", 0.5, 0.0, 0.4817], ["Ga", 0.6667, 0.3333, 0.4817], ["Ga", 0.8333, 0.6667, 0.4817], ["Ga", 0.8333, 0.1667, 0.4817], ["N", 0.1667, 0.6667, 0.4682], ["N", 0.3333, 1.0, 0.4682], ["N", 0.1667, 0.1667, 0.4682], ["N", 0.3333, 0.5, 0.4682], ["N", 0.5, 0.8333, 0.4682], ["N", 0.5, 0.3333, 0.4682], ["N", 0.6667, 0.6667, 0.4682], ["N", 0.8333, 1.0, 0.4682], ["N", 0.6667, 0.1667, 0.4682], ["N", 0.8333, 0.5, 0.4682], ["N", 0.0, 0.8333, 0.4682], ["N", 1.0, 0.3333, 0.4682], ["Ga", 0.1667, 0.6667, 0.427], ["Ga", 0.3333, 1.0, 0.427], ["Ga", 0.1667, 0.1667, 0.427], ["Ga", 0.3333, 0.5, 0.427], ["Ga", 0.5, 0.8333, 0.427], ["Ga", 0.5, 0.3333, 0.427], ["Ga", 0.6667, 0.6667, 0.427], ["Ga", 0.8333, 1.0, 0.427], ["Ga", 0.6667, 0.1667, 0.427], ["Ga", 0.8333, 0.5, 0.427], ["Ga", 0.0, 0.8333, 0.427], ["Ga", 1.0, 0.3333, 0.427], ["N", 0.0, 0.5, 0.4135], ["N", 0.1667, 0.8333, 0.4135], ["N", 0.0, 0.0, 0.4135], ["N", 0.1667, 0.3333, 0.4135], ["N", 0.3333, 0.6667, 0.4135], ["N", 0.3333, 0.1667, 0.4135], ["N", 0.5, 0.5, 0.4135], ["N", 0.6667, 0.8333, 0.4135], ["N", 0.5, 0.0, 0.4135], ["N", 0.6667, 0.3333, 0.4135], ["N", 0.8333, 0.6667, 0.4135], ["N", 0.8333, 0.1667, 0.4135], ["Ga", 0.0, 0.5, 0.3723], ["Ga", 0.1667, 0.8333, 0.3723], ["Ga", 0.0, 0.0, 0.3723], ["Ga", 0.1667, 0.3333, 0.3723], ["Ga", 0.3333, 0.6667, 0.3723], ["Ga", 0.3333, 0.1667, 0.3723], ["Ga", 0.5, 0.5, 0.3723], ["Ga", 0.6667, 0.8333, 0.3723], ["Ga", 0.5, 0.0, 0.3723], ["Ga", 0.6667, 0.3333, 0.3723], ["Ga", 0.8333, 0.6667, 0.3723], ["Ga", 0.8333, 0.1667, 0.3723], ["N", 0.1667, 0.6667, 0.3588], ["N", 0.3333, 1.0, 0.3588], ["N", 0.1667, 0.1667, 0.3588], ["N", 0.3333, 0.5, 0.3588], ["N", 0.5, 0.8333, 0.3588], ["N", 0.5, 0.3333, 0.3588], ["N", 0.6667, 0.6667, 0.3588], ["N", 0.8333, 1.0, 0.3588], ["N", 0.6667, 0.1667, 0.3588], ["N", 0.8333, 0.5, 0.3588], ["N", 0.0, 0.8333, 0.3588], ["N", 1.0, 0.3333, 0.3588], ["H", 0.3333, 1.0, 0.3373], ["H", 0.1667, 0.1667, 0.3373], ["H", 0.3333, 0.5, 0.3373], ["H", 0.5, 0.8333, 0.3373], ["H", 0.6667, 0.6667, 0.3373], ["H", 0.6667, 0.1667, 0.3373], ["H", 0.8333, 0.5, 0.3373], ["H", 0.0, 0.8333, 0.3373], ["H", 1.0, 0.3333, 0.3373], ["Ga", 0.9992, 0.5046, 0.9991], ["Ga", 0.1592, 0.8272, 0.9995], ["Ga", 0.9946, 0.9958, 0.0011], ["Ga", 0.1652, 0.3327, 0.0005], ["Ga", 0.3338, 0.6645, 0.0025], ["Ga", 0.3314, 0.1646, 1.0], ["Ga", 0.4982, 0.4974, 0.999], ["Ga", 0.6677, 0.8354, 0.0013], ["Ga", 0.501, 0.0012, 0.9997], ["Ga", 0.6658, 0.3406, 0.999], ["Ga", 0.8457, 0.6698, 0.0003], ["Ga", 0.8323, 0.169, 0.9994], ["N", 0.1683, 0.6659, 0.0142], ["N", 0.3345, 0.9997, 0.0131], ["N", 0.1625, 0.1645, 0.013], ["N", 0.3338, 0.4985, 0.0143], ["N", 0.5015, 0.8342, 0.0135], ["N", 0.4977, 0.3326, 0.0137], ["N", 0.6697, 0.6673, 0.0117], ["N", 0.8304, 0.0021, 0.0141], ["N", 0.6648, 0.1709, 0.0121], ["N", 0.8321, 0.4976, 0.0145], ["N", 0.0031, 0.8391, 0.016], ["N", 0.9986, 0.3334, 0.0129], ["Ga", 0.166, 0.6665, 0.0548], ["Ga", 0.3333, 1.0, 0.0542], ["Ga", 0.166, 0.1661, 0.0544], ["Ga", 0.3335, 0.4993, 0.055], ["Ga", 0.5003, 0.8339, 0.055], ["Ga", 0.5, 0.3331, 0.0544], ["Ga", 0.6672, 0.6662, 0.054], ["Ga", 0.8335, 0.0008, 0.0549], ["Ga", 0.6664, 0.168, 0.0539], ["Ga", 0.8333, 0.4994, 0.0548], ["Ga", 0.0008, 0.8341, 0.0557], ["Ga", 0.9997, 0.3335, 0.0542], ["N", 0.0, 0.5, 0.0682], ["N", 0.1667, 0.8333, 0.0682], ["N", 0.0, 0.0, 0.0682], ["N", 0.1667, 0.3333, 0.0682], ["N", 0.3333, 0.6667, 0.0682], ["N", 0.3333, 0.1667, 0.0682], ["N", 0.5, 0.5, 0.0682], ["N", 0.6667, 0.8333, 0.0682], ["N", 0.5, 0.0, 0.0682], ["N", 0.6667, 0.3333, 0.0682], ["N", 0.8333, 0.6667, 0.0682], ["N", 0.8333, 0.1667, 0.0682], ["Ga", 0.0, 0.5, 0.1094], ["Ga", 0.1667, 0.8333, 0.1094], ["Ga", 0.0, 0.0, 0.1094], ["Ga", 0.1667, 0.3333, 0.1094], ["Ga", 0.3333, 0.6667, 0.1094], ["Ga", 0.3333, 0.1667, 0.1094], ["Ga", 0.5, 0.5, 0.1094], ["Ga", 0.6667, 0.8333, 0.1094], ["Ga", 0.5, 0.0, 0.1094], ["Ga", 0.6667, 0.3333, 0.1094], ["Ga", 0.8333, 0.6667, 0.1094], ["Ga", 0.8333, 0.1667, 0.1094], ["N", 0.1667, 0.6667, 0.1229], ["N", 0.3333, 1.0, 0.1229], ["N", 0.1667, 0.1667, 0.1229], ["N", 0.3333, 0.5, 0.1229], ["N", 0.5, 0.8333, 0.1229], ["N", 0.5, 0.3333, 0.1229], ["N", 0.6667, 0.6667, 0.1229], ["N", 0.8333, 1.0, 0.1229], ["N", 0.6667, 0.1667, 0.1229], ["N", 0.8333, 0.5, 0.1229], ["N", 0.0, 0.8333, 0.1229], ["N", 1.0, 0.3333, 0.1229], ["Ga", 0.1667, 0.6667, 0.1642], ["Ga", 0.3333, 1.0, 0.1642], ["Ga", 0.1667, 0.1667, 0.1642], ["Ga", 0.3333, 0.5, 0.1642], ["Ga", 0.5, 0.8333, 0.1642], ["Ga", 0.5, 0.3333, 0.1642], ["Ga", 0.6667, 0.6667, 0.1642], ["Ga", 0.8333, 1.0, 0.1642], ["Ga", 0.6667, 0.1667, 0.1642], ["Ga", 0.8333, 0.5, 0.1642], ["Ga", 0.0, 0.8333, 0.1642], ["Ga", 1.0, 0.3333, 0.1642], ["N", 0.0, 0.5, 0.1776], ["N", 0.1667, 0.8333, 0.1776], ["N", 0.0, 0.0, 0.1776], ["N", 0.1667, 0.3333, 0.1776], ["N", 0.3333, 0.6667, 0.1776], ["N", 0.3333, 0.1667, 0.1776], ["N", 0.5, 0.5, 0.1776], ["N", 0.6667, 0.8333, 0.1776], ["N", 0.5, 0.0, 0.1776], ["N", 0.6667, 0.3333, 0.1776], ["N", 0.8333, 0.6667, 0.1776], ["N", 0.8333, 0.1667, 0.1776], ["Ga", 0.0, 0.5, 0.2189], ["Ga", 0.1667, 0.8333, 0.2189], ["Ga", 0.0, 0.0, 0.2189], ["Ga", 0.1667, 0.3333, 0.2189], ["Ga", 0.3333, 0.6667, 0.2189], ["Ga", 0.3333, 0.1667, 0.2189], ["Ga", 0.5, 0.5, 0.2189], ["Ga", 0.6667, 0.8333, 0.2189], ["Ga", 0.5, 0.0, 0.2189], ["Ga", 0.6667, 0.3333, 0.2189], ["Ga", 0.8333, 0.6667, 0.2189], ["Ga", 0.8333, 0.1667, 0.2189], ["N", 0.1667, 0.6667, 0.2324], ["N", 0.3333, 1.0, 0.2324], ["N", 0.1667, 0.1667, 0.2324], ["N", 0.3333, 0.5, 0.2324], ["N", 0.5, 0.8333, 0.2324], ["N", 0.5, 0.3333, 0.2324], ["N", 0.6667, 0.6667, 0.2324], ["N", 0.8333, 1.0, 0.2324], ["N", 0.6667, 0.1667, 0.2324], ["N", 0.8333, 0.5, 0.2324], ["N", 0.0, 0.8333, 0.2324], ["N", 1.0, 0.3333, 0.2324], ["H", 0.3333, 1.0, 0.2539], ["H", 0.1667, 0.1667, 0.2539], ["H", 0.3333, 0.5, 0.2539], ["H", 0.5, 0.8333, 0.2539], ["H", 0.6667, 0.6667, 0.2539], ["H", 0.6667, 0.1667, 0.2539], ["H", 0.8333, 0.5, 0.2539], ["H", 0.0, 0.8333, 0.2539], ["H", 1.0, 0.3333, 0.2539], ["Ti", 0.8046, 0.7832, 0.6513], ["O", 0.6251, 0.0131, 0.7339], ["O", 0.0246, 0.4781, 0.9609], ["O", 0.5005, 0.5207, 0.7144], ["Ti", 0.2304, 0.54, 0.6538], ["O", 0.8312, 0.6347, 0.7317], ["O", 0.197, 0.0983, 0.7791], ["O", 0.836, 0.8506, 0.9138], ["O", 0.0756, 0.0634, 0.893], ["O", 0.2675, 0.1548, 0.8441], ["O", 0.0164, 0.1729, 0.8452], ["Si", 0.1484, 0.0707, 0.6484], ["O", 0.985, 0.9404, 0.8219], ["O", 0.0308, 0.3981, 0.8214], ["Ti", 0.6942, 0.014, 0.8716], ["O", 0.7607, 0.9058, 0.8577], ["Si", 0.6771, 0.3367, 0.6618], ["O", 0.331, 0.491, 0.6741], ["Si", 0.018, 0.2489, 0.6482], ["O", 0.4014, 0.0716, 0.8751], ["O", 0.0191, 0.9616, 0.6279], ["O", 0.2413, 0.9087, 0.8125], ["O", 0.245, 0.7969, 0.8604], ["Si", 0.19, 0.7592, 0.8282], ["O", 0.756, 0.7379, 0.8081], ["Si", 0.4248, 0.192, 0.8527], ["O", 0.6753, 0.1928, 0.6711], ["O", 0.8784, 0.1168, 0.7132], ["O", 0.7723, 0.3832, 0.8177], ["O", 0.4666, 0.4717, 0.9609], ["Ti", 0.9516, 0.4935, 0.8072], ["O", 0.6769, 0.3346, 0.6282], ["Si", 0.2997, 0.4312, 0.8872], ["O", 0.9683, 0.5343, 0.7695], ["O", 0.7505, 0.6611, 0.9545], ["Ti", 0.5584, 0.0227, 0.7683], ["O", 0.2516, 0.6757, 0.8099], ["O", 0.3345, 0.6669, 0.6287], ["O", 0.5159, 0.9145, 0.8614], ["Ti", 0.4408, 0.5267, 0.7506], ["O", 0.3949, 0.3646, 0.7685], ["O", 0.5552, 0.3591, 0.6748], ["O", 0.0649, 0.8385, 0.9199], ["Si", 0.7189, 0.5101, 0.9385], ["O", 0.201, 0.3148, 0.8052], ["O", 0.6546, 0.9424, 0.6816], ["Ti", 0.3437, 0.8206, 0.943], ["O", 0.6164, 0.6478, 0.7577], ["O", 0.0961, 0.7896, 0.7137], ["O", 0.5375, 0.9952, 0.6285], ["Si", 0.0724, 0.9047, 0.6979], ["O", 0.6771, 0.3916, 0.9618], ["Si", 0.577, 0.4965, 0.8809], ["O", 0.3378, 0.6609, 0.9626], ["O", 0.0203, 0.8227, 0.7701], ["Ti", 0.0304, 0.6781, 0.938], ["O", 0.6658, 0.6584, 0.6767], ["Ti", 0.9972, 0.1022, 0.7379], ["Ti", 0.677, 0.0524, 0.6521], ["Si", 0.1189, 0.3267, 0.8319], ["O", 0.6095, 0.4709, 0.913], ["O", 0.4733, 0.8474, 0.7813], ["O", 0.6932, 0.0212, 0.9116], ["O", 0.0044, 0.5088, 0.6289], ["Ti", 0.181, 0.5089, 0.9438], ["O", 0.1822, 0.6683, 0.9251], ["Ti", 0.0039, 0.6834, 0.746], ["O", 0.2297, 0.4098, 0.8567], ["O", 0.4148, 0.055, 0.7641], ["O", 0.831, 0.4632, 0.6734], ["O", 0.866, 0.5505, 0.9231], ["Si", 0.8095, 0.8266, 0.9471], ["O", 0.3225, 0.5941, 0.761], ["Si", 0.9904, 0.8988, 0.9003], ["O", 0.0769, 0.1575, 0.6626], ["Ti", 0.2362, 0.9546, 0.7764], ["O", 0.8075, 0.1407, 0.9613], ["O", 0.7107, 0.6161, 0.8643], ["O", 0.7168, 0.8627, 0.6307], ["O", 0.0802, 0.015, 0.7215], ["O", 0.0214, 0.6588, 0.8269], ["Si", 0.2336, 0.2591, 0.7767], ["O", 0.7395, 0.8504, 0.7219], ["Si", 0.7206, 0.9815, 0.7132], ["O", 0.9764, 0.8461, 0.8676], ["O", 0.2413, 0.8652, 0.9631], ["Si", 0.3144, 0.7172, 0.7776], ["O", 0.1855, 0.9937, 0.673], ["O", 0.3959, 0.8924, 0.9086], ["O", 0.944, 0.9297, 0.9649], ["Si", 0.9792, 0.49, 0.6626], ["O", 0.1297, 0.6069, 0.6746], ["Ti", 0.5023, 0.4925, 0.6692], ["O", 0.2198, 0.7744, 0.7618], ["O", 0.9866, 0.6833, 0.9748], ["Si", 0.6766, 0.2162, 0.8232], ["Si", 0.384, 0.9178, 0.8759], ["O", 0.3085, 0.3088, 0.9049], ["O", 0.6815, 0.1349, 0.7951], ["Ti", 0.8078, 0.7795, 0.8452], ["Ti", 0.3305, 0.3204, 0.9439], ["O", 0.8667, 0.1612, 0.6309], ["O", 0.5038, 0.5037, 0.6314], ["O", 0.5153, 0.1796, 0.8272], ["O", 0.53, 0.973, 0.9598], ["O", 0.9249, 0.8428, 0.6813], ["O", 0.6845, 0.8624, 0.9571], ["O", 0.2118, 0.472, 0.9083], ["O", 0.8928, 0.006, 0.7684], ["O", 0.0012, 0.3521, 0.6697], ["O", 0.3194, 0.1751, 0.9616], ["O", 0.1369, 0.2667, 0.7512], ["Ti", 0.6915, 0.6676, 0.7211], ["Ti", 0.0845, 0.0588, 0.8537], ["O", 0.146, 0.3599, 0.6277], ["O", 0.7328, 0.169, 0.8509], ["O", 0.2873, 0.164, 0.6301], ["O", 0.8324, 0.673, 0.6288], ["Ti", 0.9026, 0.8733, 0.789], ["Si", 0.6831, 0.0115, 0.9455], ["O", 0.5149, 0.3486, 0.8647], ["O", 0.1874, 0.3491, 0.961], ["O", 0.4634, 0.5493, 0.8825]]}, "definitions": "The barrier for holes is the channel's valence edge less the insulator's, and that for electrons is the insulator's conduction edge less the channel's. By our own rule, the glass's valence edge passes over one filled level for every 20 anions, which in oxides usually puts it 0.2 to 0.7 eV under the highest, and with nitrogen can put it further. Its conduction edge passes over up to as many empty levels that are spread over fewer than ten atoms.", "run_times": ["r²SCAN and HSE06 on the channel's crystal (4 atoms): 11 s on 16 vCPUs (Intel Xeon).", "melt, quench and vibrations of the glass with PET-MAD, 6 runs (108 atoms): 1,523 to 1,794 s each on 4 vCPUs (AMD EPYC).", "r²SCAN relaxation of the glass in the DFT code, 6 runs (108 atoms): 120 to 545 s each on 16 vCPUs (AMD EPYC, Intel Xeon).", "levels of the glass in the DFT code, once with HSE06 and twice with dielectric-dependent PBE0, 6 runs (108 atoms): 301 to 599 s each on 16 vCPUs (AMD EPYC, Intel Xeon).", "melt and quench of the insulator on the channel with PET-MAD, 10 runs (291 atoms): 601 to 1,738 s each on 16 vCPUs (AMD EPYC, Intel Xeon).", "r²SCAN relaxation of the stack in the DFT code, 10 runs (381 atoms): 398 to 721 s each on 16 vCPUs (AMD EPYC, Intel Xeon)."]}